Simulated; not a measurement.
{"formula": "NaSbBr4", "space_group": "C2", "property": "refractive index and optical absorption", "method": {"name": "r²SCAN+rVV10 by independent particles, moved to HSE06's gap, without excitons, local fields, phonons or spin–orbit coupling", "program": "dft", "known_error": "In our tests on 54 crystals with direct gaps over 1.2 eV, it missed the refractive index measured below the gap by 3% on average, while Abbe numbers were about a quarter too high, and absorption near the edge was often only half the measured."}, "notes": ["Local fields would lower the index and the absorption most for light polarised perpendicular to its layers. In our tests on four layered semiconductors, that index less the one within the layers was 0.2 to 0.6 too high, so a large birefringence may be half the real one, and a small one many times too small or of the wrong sign. If p, d or f levels of Sb form a band edge, spin–orbit coupling mixes them, which can brighten a weak or forbidden transition, though not one that parity forbids, and can shrink the spread between polarisations.", "The onsets share the error of HSE06's gap. In our tests on 31 oxides and halides of Zn, Cd, Ga, In, Ge, Sn or Sb, HSE06's gap was nearly always narrower than the measured one, by 0.55 eV on average.", "Coordinates of k are in the reciprocal axes of the conventional cell.", "The remaining notes are on the crystal's structure and ground state.", "The gap of a halide in r²SCAN+rVV10 is typically 25 to 35% too narrow, by our tests.", "With spin–orbit coupling a gap in r²SCAN+rVV10 is usually too narrow, so it needn't be nearer the real one than the gap without."], "caution": "Some of these results are doubtful; see the notes after them.", "structure": {"cell": {"a": 12.692, "b": 4.198, "c": 7.243, "beta": 99.87}, "sites": [["Na", "2a", 0, 0, 0], ["Sb", "2b", 0, 0.4905, 0.5], ["Br", "4c", 0.1243, 0.4975, 0.8554], ["Br", "4c", 0.1312, 0.0674, 0.3837]], "relaxed_in": "r²SCAN+rVV10", "starting_structure": "a calculated one from the Alexandria database"}, "values": {"refractive_index_at_long_wavelengths": 2.14, "electronic_permittivity": 4.6, "refractive_index_at_589_nm": 2.28, "refractive_index_at_589_nm_by_polarisation": {"at 23° from a": 2.23, "along b": 2.25, "at 33° from c": 2.35}, "birefringence_at_long_wavelengths": 0.102, "birefringence_at_589_nm": 0.122, "abbe_number": 11, "onset_of_direct_absorption_at_1_per_μm_eV": 3.1, "onset_above_band_gap_eV": 0.21, "onset_of_direct_absorption_at_10_per_μm_eV": 3.71, "direct_absorption_at_589_nm_per_μm": 0, "efficiency_of_an_ideal_solar_cell_0.5_μm_thick_by_direct_absorption_percent": 3.2}, "ground_state": {"method": "r²SCAN+rVV10", "program": "dft", "energy_above_hull_meV_per_atom": 28, "magnetic_order": "none"}, "notes_on_the_results": {"notes": ["Every transition is moved up by 0.50 eV, which makes the least direct gap 3.07 eV, as in HSE06. The band gap in HSE06 is 2.90 eV, and without phonons nothing is absorbed between the two.", "The transition across r²SCAN+rVV10's least direct gap, at a point near k = (0.64, 0, 0.16), is weak: its Kane energy 2|p|²/m is 0.20 eV, as a mean over polarisations. The first transition at that point whose mean Kane energy is 1 eV or more lies 1.30 eV higher.", "Some polarisation reaches 1 per μm at 3.08 eV, and at 3.52 eV all of them do, a spread of 0.45 eV. The first polarisation lies at 39° from c and the last at 30° from c, 69° apart.", "Up to 10 eV, the mean ε₂, smoothed by 0.1 eV, has peaks of 3.9 at 3.9 eV and 10 at 4.6 eV.", "Sunlight (AM1.5G) offers 2.5 mA/cm² above the band gap of 2.90 eV, of which a film 500 nm thick on a mirror, with no reflection at its front, absorbs 1.3 by direct transitions. With only the radiative loss of a perfect absorber with that gap, a film's efficiency would be 3.2%.", "Spin–orbit coupling, which is left out, narrows the least direct gap by 0.15 eV, and may move the onsets by as much.", "The remaining notes are on the crystal's structure and ground state.", "Another structure of this formula, one from Alexandria in space group C2/c, lies 8 meV per atom below the crystal."]}, "run_times": {"this_property": ["HSE06 single point with band energies (6 atoms, 64 k-points, bands at 6 k-points): 12 s on 16 vCPUs (Intel Xeon).", "r²SCAN+rVV10 single point with independent-particle optics (6 atoms, 108 k-points, 60 bands, k·p interpolation between the k-points): 78 s on 4 vCPUs (Intel Xeon).", "r²SCAN+rVV10 single point with independent-particle optics (6 atoms, 108 k-points, 1 k-point for the optics, 15 empty bands): 47 s on 4 vCPUs (Intel Xeon).", "Together these used 12 vCPU-minutes."]}}